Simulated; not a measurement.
{"step": "CHC* → CH* + C*", "face": "Rh(100)", "about": "Part of a network of reactions for the thermal atomic layer deposition of Rh on itself. The slab was cut from the crystal at rev-vdW-DF2's lattice (a = 3.811 Å), and is 7.6 Å thick, with its lowest 60% of atoms held. In rev-vdW-DF2 its surface energy is 14% above that of the lowest face that was tried, (111). In rev-vdW-DF2's tests of this slab with Cl, CO and an adatom, a finer k-mesh than the energies' moved an energy of adsorption by up to 0.01 eV (0.6%), a wider cell (where the site was the same) by 0.007 eV (0.4%), and more held layers by 0.02 eV (1.1%), where the percentages are of those energies' mean size.", "method": "Plane-wave PAW DFT in our DFT code. rev-vdW-DF2 made the structures and vibrations, from starts that learned potentials proposed, and r²SCAN+rVV10, optB88-vdW and RPBE are single points on those structures. optB88-vdW is close kin to rev-vdW-DF2, so their agreement shows little, and RPBE has no dispersion, so it binds large fragments too weakly. A star marks what is adsorbed. Each fragment is alone in its cell on a clean face, where a film that grows is crowded and rough. Energies are electronic, with no zero-point energy unless they say so. The slab is Rh80, with its lowest 48 atoms held, in a cell of 1.16 nm² by 22.5 Å, with a dipole correction. Its k-mesh is 2×2 shifted for structures and 3×3 for energies, which are extrapolated from a Gaussian smearing of 0.2 eV. Each energy had a search for lower electronic states. rev-vdW-DF2's also tested for a magnet, and the other methods have spin only where it found one. Wavenumbers are with the slab held still, so by the reduced mass the stretch of a bond to one of its atoms is too low, by up to about half where that atom is much the lighter. Reactants and products are each at their lowest found, and apart, from runs that aren't among those timed here. Atoms count as bonded within 1.22 times the sum of their covalent radii plus 0.1 Å, and hollows of different stacking aren't told apart.", "search": "The learned potential PET-MAD began 18 scans and 40 guesses with the bonds half made, and refined the lowest, which it also tried at 24 other places. Another learned potential climbed from 32 copies of the lowest tops. DFT tried 1 of the lowest paths, and a lower one may exist. Moves between sites and conformers are taken to be faster than the step. One calculator jumped between all these structures, which is the likely cause of any warning on its trajectory's energy.", "known_errors": ["Against 15 barriers of small molecules on Ru, Rh, Ir and NiAl, derived from measurements (three are those of functionals that match molecular beams, one of them RPBE), the mean absolute error was 0.41 eV (46% of the mean size) in rev-vdW-DF2, 0.50 (55%) in r²SCAN+rVV10, 0.35 (39%) in optB88-vdW and 0.16 (18%) in RPBE. On average rev-vdW-DF2 put the 7 from the gas 0.56 eV (77%) too low, the 5 splittings on the surface 0.29 eV (31%) too low and the 3 recombinations 0.28 eV (22%) too high. In rev-vdW-DF2, 29 differences between them of over 0.2 eV (0.87 on average) were 58% off, and 86% had the right sign. So rev-vdW-DF2 missed our pass mark (0.2 eV and 25%, with differences under 50% off and 85% right in sign). RPBE met it. Trends between faces are barely tested. No measured case had a halogen, a precursor or a large ligand, or was on Mo or a silicide.", "A random 162 steps were searched again on PET-MAD alone, about three times as hard and from another seed. In rev-vdW-DF2 its top was over 0.1 eV lower (about 14% of a typical barrier) in 24, and that much higher in 11. Only 10 of the lower ones were converged saddles that lead to the products, and those were at most 0.5 eV lower.", "As a test of the program alone, VASP made r²SCAN+rVV10 single points on the same structures for 1099 steps of smaller fragments without spin. Its barriers differed from our DFT code's by a mean 0.004 eV (0.6% of their mean size), and by at most 0.03."], "outcome": "The top is a saddle that was converged on DFT's forces, with a negative curvature along its mode. DFT relaxations from its two sides gave the structures before and after it. Those could stop at 0.05 eV/Å, so either may be a shelf and no true minimum.", "top_above_the_reactants_eV": {"rev-vdW-DF2": 1.13, "r²SCAN+rVV10": 1.11, "optB88-vdW": 1.21, "RPBE": 1.21, "range": "0.10 eV, 9% of their mean size (0.10 eV without RPBE)"}, "reaction_energy_eV": {"rev-vdW-DF2": -0.84, "r²SCAN+rVV10": -0.97, "optB88-vdW": -0.72, "RPBE": -0.74, "range": "0.25 eV, 31% of their mean size (0.25 eV without RPBE)", "signs": "agree"}, "rates": {"about": "By transition-state theory, at kT/h over the highest in free energy of the top and the two sides, with no tunnelling, diffusion or count of equivalent paths. Where two fragments meet, a constant is per site, and is to be multiplied by both coverages. The adsorbate's atoms vibrate harmonically on a rigid slab, with imaginary modes and those under 50 cm⁻¹ raised to that, which understates the entropy of what is loosely bound.", "°C": [200, 300, 400], "forward": {"rev-vdW-DF2_zero_point_change_to_the_top_eV": -0.05, "rev-vdW-DF2_prefactor_over_the_top_at_300_°C_per_s": "4.8e+12", "log10_rate_constant_per_s": {"rev-vdW-DF2": [1.2, 3.2, 4.6], "r²SCAN+rVV10": [1.4, 3.4, 4.8], "optB88-vdW": [0.3, 2.5, 4.0], "RPBE": [0.4, 2.5, 4.1], "range": [1.1, 0.9, 0.8], "range_without_RPBE": [1.1, 0.9, 0.8]}}, "backward": {"rev-vdW-DF2_zero_point_change_to_the_top_eV": -0.01, "rev-vdW-DF2_prefactor_over_the_top_at_300_°C_per_s": "7.1e+12", "log10_rate_constant_per_s": {"rev-vdW-DF2": [-8.1, -4.4, -1.9], "r²SCAN+rVV10": [-9.2, -5.4, -2.6], "optB88-vdW": [-7.7, -4.1, -1.5], "RPBE": [-7.8, -4.2, -1.7], "range": [1.5, 1.3, 1.1], "range_without_RPBE": [1.5, 1.3, 1.1]}}}, "in_rev-vdW-DF2": {"apart": {"CHC*": "C to 4 Rh; C to 2 Rh", "CH*": "C to 4 Rh", "C*": "C to 5 Rh"}, "along_the_path": {"before": {"eV_against_the_top_on_the_structures_mesh": -1.1, "parting_C1–C2_Å": 1.37, "bonded": "C to 4 Rh; C to 2 Rh"}, "top": {"eV_against_the_top_on_the_structures_mesh": 0.0, "parting_C1–C2_Å": 1.92, "bonded": "C to 5 Rh; C to 2 Rh"}, "after": {"eV_against_the_top_on_the_structures_mesh": -1.79, "parting_C1–C2_Å": 3.03, "bonded": "C to 5 Rh; C to 4 Rh"}}, "at_the_top": {"bonds_to_the_slab_Å": {"C1–Rh(s)": [1.97, 1.97, 2.08, 2.08, 2.12], "C2–Rh(s)": [1.92, 1.92]}, "own_bonds_Å": {"C1–C2": 1.92, "C2–H3": 1.1}, "bader_charge_e": -0.63, "bader_charges_e": {"C1": -0.49, "C2": -0.26, "H3": 0.11}, "work_function_eV": {"clean": 5.37, "with_it": 5.2}, "d_band_centre_of_the_bonded_atoms_when_clean_eV": -1.82, "largest_move_of_a_slab_atom_Å": 0.21, "wavenumbers_cm-1": "327i 226 486 491 561 579 700 719 2994", "structure_Å": "C1 0.00 0.00 0.30; C2 1.56 0.00 1.41; H3 1.49 0.00 2.51; Rh(s) 0.07 0.00 -1.83; Rh(s) -1.35 -1.42 0.11; Rh(s) -1.35 1.42 0.11; Rh(s) 1.48 -1.46 0.17; Rh(s) 1.48 1.46 0.17"}}, "run_times": ["a search for a fragment's poses with the learned potential PET-MAD (83 atoms): 117 s on 16 vCPUs (AMD EPYC).", "a search for a step's saddles with the learned potential PET-MAD (83 atoms): 828 s on 16 vCPUs (AMD EPYC).", "rev-vdW-DF2 search for a saddle and its ends in our DFT code, with the learned potential PET-MAD choosing the steps (83 atoms): 489 s on 16 vCPUs (AMD EPYC).", "rev-vdW-DF2 relaxation of a slab in our DFT code (80 atoms): 67 s on 16 vCPUs (Intel Xeon).", "rev-vdW-DF2 single point on a slab in our DFT code, with a search for lower electronic states, 3 runs (80 to 83 atoms): 26 to 772 s each on 16 vCPUs (AMD EPYC, Intel Xeon).", "r²SCAN+rVV10 single point on a slab in our DFT code, with a search for lower electronic states, 2 runs (80 to 83 atoms): 309 to 417 s each on 16 vCPUs (Intel Xeon).", "optB88-vdW single point on a slab in our DFT code, with a search for lower electronic states, 2 runs (80 to 83 atoms): 98 to 144 s each on 16 vCPUs (Intel Xeon).", "RPBE single point on a slab in our DFT code, with a search for lower electronic states, 2 runs (80 to 83 atoms): 41 to 93 s each on 16 vCPUs (Intel Xeon).", "searches for saddles and their ends with a learned potential, and not DFT (83 atoms): 7 s on one shared H100.", "rev-vdW-DF2 force constants of an adsorbate by finite differences in our DFT code (83 atoms): 289 s on 16 vCPUs (AMD EPYC)."]}